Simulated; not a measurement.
{"formula": "Y2Ag", "space_group": "P4/mmm", "property": "orbital make-up of the electronic states", "method": {"name": "r²SCAN, with Löwdin's projections of the states", "program": "our DFT code", "known_error": "In our tests on 61 crystals, our DFT code and VASP agreed within 0.05 eV on a centre and 1 point on a share nine times in ten, but another choice of orbitals often changes a share by 10 to 60% of itself, and typically moves a centre by 0.1 eV, or by 0.3 for an early metal's d and 0.7 for a metal's p."}, "notes": ["Our DFT code projects the states on free atoms' orbitals, made orthogonal by Löwdin's method, and our own script averages over energy, so counts and shares are approximate.", "The remaining notes are on the crystal's structure and ground state.", "r²SCAN can give a metal moments that are too large, or that the real one lacks, and can choose the wrong order."], "caution": "The crystal's structure or ground state is in some doubt; see the notes after the results.", "structure": {"cell": {"a": 3.637, "c": 12.376}, "sites": [["Y", "1a", 0, 0, 0], ["Y", "1d", 0.5, 0.5, 0.5], ["Y", "2g", 0, 0, 0.2912], ["Ag", "2h", 0.5, 0.5, 0.1484]], "relaxed_in": "r²SCAN", "starting_structure": "a calculated one from the Alexandria database"}, "values": {"filled_shells": null, "shares_at_the_fermi_level_percent": null}, "ground_state": {"method": "r²SCAN", "program": "our DFT code", "energy_above_hull_meV_per_atom": 29, "magnetic_order": "antiferromagnetic"}, "notes_on_the_results": {"notes": ["A run for this analysis departs from the ground state's: a moment differs by 0.62 μB. So one of the two isn't converged, or they are in different states. For that reason its figures, which follow, don't count as the crystal's values. Filled states per atom, of the shells that this analysis covers, with their centre, and in brackets their mean energies around the 10% and the 90% mark: Y 4d, 2.1 electrons at −1.18 eV (−4.07 to −0.15); Ag 4d, 9.7 electrons at −5.21 eV (−5.52 to −4.78). Energies are from the Fermi level, and states are counted down to −12 eV, or −17 for Y 4d. A shell may have gaps between its marks, and a little weight in a distant band can pull either one far out. The d shell of Y is wide enough to take in part of its neighbours' states, so its count can be too high.", "A run for this analysis departs from the ground state's: a moment differs by 0.62 μB. So one of the two isn't converged, or they are in different states. For that reason its figures, which follow, don't count as the crystal's values. States at the Fermi level, per eV and per atom of each element: Y 4d 0.889 and Ag 4d 0.042. So the states there are 81% Y 4d, 2% Ag 4d and 17% in other orbitals. The d shell of Y is wide enough to take in part of its neighbours' states, so its share can be too high. All the states, of both spins, per eV and atom: 0.734 at the Fermi level. Below it they average 1.090 over 0.3 eV and 0.826 over 1.5 eV, and above it 0.977 and 1.029. Within 1.5 eV of the Fermi level, and averaged over about 0.1 eV, that density is highest (1.85) at +0.55 eV, and stays above half of that from +0.03 to +0.72 eV. It is lowest (0.53) at −0.90 eV.", "The remaining notes are on the crystal's structure and ground state.", "The crystal lies 29 meV per atom above another structure of this formula, one built by analogy with a form of Y₂Au, in space group Pnma."]}, "run_times": {"this_property": ["Our DFT code, r²SCAN single point with density of states, 4 runs (12 atoms, 972-point k-mesh for the density of states, spin-polarised): from 43 s (300 k-points) to 3.4 min (675 k-points) on 16 vCPUs, summing to 6.2 min."]}}